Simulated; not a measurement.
{"formula": "Y2PdGa2", "space_group": "P4/mbm", "property": "orbital make-up of the electronic states", "method": {"name": "r²SCAN, with Löwdin's projections of the states", "program": "our DFT code", "known_error": "In our tests on 61 crystals, our DFT code and VASP agreed within 0.05 eV on a centre and 1 point on a share nine times in ten, but another choice of orbitals often changes a share by 10 to 60% of itself, and typically moves a centre by 0.1 eV, or by 0.3 for an early metal's d and 0.7 for a metal's p."}, "notes": ["Our DFT code projects the states on free atoms' orbitals, made orthogonal by Löwdin's method, and our own script averages over energy, so counts and shares are approximate.", "A shell's centre is the mean energy of the middle 80% of its filled states, over all its element's atoms, and its marks are the means around their 10% and 90% points. Its count includes its share of the bonds, so a formally empty shell has one too.", "Energies are from the Fermi level, and states are counted down to −12 eV, or −17 for Y 4d, Ga 4s and Ga 4p. A shell may have gaps between its marks, so its centre is a mean and needn't be a level. Weight in a distant band can pull a mark far out, and the centre too.", "Densities of states are of both spins, and are converged to about 5%, except beside narrow peaks and in dips. Those at the Fermi level are averaged over about 0.1 eV, so beside a steep edge they take in its tail.", "The rest of the states lies in shells that aren't named, such as most elements' outer s, or in no orbital, as between the atoms. Most metals' empty p shells aren't projected on, so their neighbours' counts and shares take in part of that weight.", "The d shell of Y is wide enough to take in part of the neighbours' states, so its weight in the filled states and at the Fermi level can be too high."], "structure": {"cell": {"a": 6.961, "c": 4.335}, "sites": [["Y", "4g", 0.1714, 0.6714, 0], ["Pd", "2b", 0, 0, 0.5], ["Ga", "4h", 0.3677, 0.8677, 0.5]], "relaxed_in": "r²SCAN", "starting_structure": "a calculated one from the Alexandria database"}, "values": {"filled_shells": {"Y 4d": {"electrons_per_atom": 2.0, "centre_eV": -1.87, "lower_mark_eV": -5.9, "upper_mark_eV": -0.2}, "Pd 4d": {"electrons_per_atom": 9.2, "centre_eV": -2.94, "lower_mark_eV": -3.7, "upper_mark_eV": -2.0}, "Ga 4s": {"electrons_per_atom": 1.1, "centre_eV": -6.35, "lower_mark_eV": -8.0, "upper_mark_eV": -2.8}, "Ga 4p": {"electrons_per_atom": 2.3, "centre_eV": -1.98, "lower_mark_eV": -5.1, "upper_mark_eV": -0.5}}, "states_at_the_fermi_level_per_eV_per_atom": 0.58, "mean_states_per_eV_per_atom_in_ranges_from_the_fermi_level": {"−1.5 to 0 eV": 0.71, "−0.3 to 0 eV": 0.58, "0 to 0.3 eV": 0.54, "0 to 1.5 eV": 0.49}, "shares_at_the_fermi_level_percent": {"Y 4d": 59, "Ga 4p": 24, "Pd 4d": 5, "Ga 4s": 1, "the rest": 10}, "states_at_the_fermi_level_per_eV_per_atom_of_its_element": {"Y 4d": 0.86, "Pd 4d": 0.15, "Ga 4s": 0.015, "Ga 4p": 0.35}}, "ground_state": {"method": "r²SCAN", "program": "our DFT code", "energy_above_hull_meV_per_atom": 77, "magnetic_order": "none"}, "notes_on_the_results": {"notes": ["Within 1.5 eV of the Fermi level the density of states, per eV and atom and averaged over about 0.1 eV, is highest (0.98) at −0.70 eV. It stays above half of that from −1.48 to +0.58 eV. Within 1.5 eV of the Fermi level it is lowest (0.31) at +1.40 eV.", "The remaining notes are on the crystal's structure and ground state.", "Another structure of this formula, one from Alexandria in space group C2/m, lies 58 meV per atom below the crystal."]}, "run_times": {"this_property": ["Our DFT code, r²SCAN single point with density of states (10 atoms, 200 k-points, 1,500-point k-mesh for the density of states): 29 s on 16 vCPUs (Intel Xeon)."]}}